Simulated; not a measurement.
{"formula": "Sr2IrSi", "space_group": "R3m", "property": "Mössbauer parameters", "of": {"nucleus": "193Ir"}, "method": {"name": "r²SCAN+rVV10", "program": "dft", "known_error": "These runs use's own PAW data, which differ from the ground state's."}, "notes": ["Spin–orbit coupling is left out, which can move the gradients at and beside Ir. In our tests it moved some heavy elements' by next to nothing, and Bi's in Bi₂Se₃ by over half."], "structure": {"cell": {"a": 4.142, "c": 25.045}, "sites": [["Sr", "3a", 0, 0, 0], ["Sr", "3a", 0, 0, 0.1723], ["Ir", "3a", 0, 0, 0.4194], ["Si", "3a", 0, 0, 0.7529]], "relaxed_in": "r²SCAN+rVV10", "starting_structure": "a calculated one from the Alexandria database"}, "values": {"sites": {"Ir": {"isomer_shift_mm_per_s": 1.32, "quadrupole_splitting_mm_per_s": 3.16, "Vzz_1e21_V_per_m2": 20.5, "asymmetry": 0, "Vzz_axis": "along c"}}}, "ground_state": {"method": "r²SCAN+rVV10", "program": "dft", "energy_above_hull_meV_per_atom": 17, "magnetic_order": "none"}, "notes_on_the_results": {"notes": ["The parameters are for atoms at rest. Velocities are for the γ ray of 73 keV. The splitting has the sign of eQVzz, for the ground level's tabulated quadrupole moment Q of +751 mb (Stone, IAEA, INDC(NDS)-0833, 2021).", "By Löwdin's projections in the DFT code, Ir's d orbitals hold 8.17 electrons, and dxy + dx²−y² − (dxz + dyz)/2 − dz² is −0.13, with z along the axis of Vzz. These counts move charge from anions to cations, so they compare only between sites with like neighbours, and to about 0.03 electron. A positive imbalance makes Vzz more positive, but uneven p orbitals, which aren't counted, often outweigh it.", "The isomer shift is against Ir metal, from the density at the nucleus by a straight line that is fitted to the measured shifts of 7 sites. So few sites make the known error itself unsure, and five of them are complex ions, which we calculated in salts of our own choice."]}, "run_times": {"this_property": ["r²SCAN+rVV10 single point with electric field gradients (4 atoms, 10,584 k-points): 4.1 min on 4 vCPUs (Intel Xeon).", "r²SCAN+rVV10 single point with electric field gradients on a coarser k-mesh as a check (4 atoms, 3,200 k-points): 45 s on 4 vCPUs (Intel Xeon).", "r²SCAN+rVV10 single point (4 atoms, 2,048 k-points): 29 s on 4 vCPUs (AMD EPYC).", "Together these used 21 vCPU-minutes."]}}